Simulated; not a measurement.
{"formula": "EuCu2Sn2", "space_group": "C2/m", "property": "electric field gradients and quadrupole couplings", "method": {"name": "r²SCAN", "program": "dft", "known_error": "In our tests on 74 crystals, none a known magnet or with a U, 83 quadrupole couplings lay typically 10% from the measured ones, but small ones can be far off, and in four salts with nearly degenerate d orbitals Fe's Mössbauer splittings were mostly 1.6 to 3 times too large."}, "notes": ["The gradients are for atoms at rest. Vzz is the tensor's principal value of largest size. A coupling is the size of eQVzz/h, for the isotope's tabulated quadrupole moment Q (Stone, IAEA, INDC(NDS)-0833, 2021).", "Spin–orbit coupling is left out, which can move the gradients at and beside Eu and Sn. In our tests it moved some heavy elements' by next to nothing, and Bi's in Bi₂Se₃ by over half.", "We haven't compared a gradient at Eu with measurement, so the known error doesn't cover it.", "The gradients are those of the magnetic state, whose order, uneven filling of the orbitals or slight distortion can give a site a gradient or an asymmetry that the structure's symmetry forbids. Where it makes a site's atoms differ, the largest is given. An NQR line leaves out the hyperfine field of that order, which would split it.", "The remaining notes are on the crystal's structure and ground state.", "r²SCAN puts Eu's filled 4f levels too high, which narrows the gap of a compound of divalent Eu or closes it, and its volume can be 5% too small.", "r²SCAN can choose the wrong magnetic order in a metal."], "caution": "Some of these results are doubtful; see the notes after them.", "structure": {"cell": {"a": 11.139, "b": 4.3, "c": 4.76, "beta": 109.25}, "sites": [["Eu", "2a", 0, 0, 0], ["Cu", "4i", 0.2567, 0, 0.8559], ["Sn", "4i", 0.3587, 0, 0.4302]], "relaxed_in": "r²SCAN", "starting_structure": "a calculated one from the Materials Project"}, "values": {"sites": {"Eu": {"Vzz_1e21_V_per_m2": 5.73, "asymmetry": 0.87, "isotope": "151Eu", "quadrupole_coupling_size_MHz": 125, "highest_NQR_line_MHz": 33.8}, "Cu": {"Vzz_1e21_V_per_m2": 1.93, "asymmetry": 0.76, "Vzz_axis": "at 89° to its shortest bond (to Cu)", "isotope": "63Cu", "quadrupole_coupling_size_MHz": 10.2, "highest_NQR_line_MHz": 5.6}, "Sn": {"Vzz_1e21_V_per_m2": 18.2, "asymmetry": 0.88}}}, "ground_state": {"method": "r²SCAN", "program": "dft", "energy_above_hull_meV_per_atom": 0, "magnetic_order": "antiferromagnetic"}, "notes_on_the_results": {"notes": ["By Löwdin's projections, Cu's d orbitals hold 9.74 electrons, and dxy + dx²−y² − (dxz + dyz)/2 − dz² is −0.02, with z along the axis of Vzz. These counts move charge from anions to cations, so they compare only between sites with like neighbours, and to about 0.03 electron. A positive imbalance makes Vzz more positive, but uneven p orbitals, which aren't counted, often outweigh it.", "At Eu and Sn, a coarser mesh of k-points may change the gradient by up to a quarter, or by 0.04 × 10²¹ V/m² where it is small.", "Where the asymmetry is near 1, Vzz's sign and axis say little.", "The remaining notes are on the crystal's structure and ground state.", "Learned potentials relaxed some other structures of this formula and put them higher, and DFT didn't calculate them, so one may still be lower.", "Spin–orbit coupling takes the ground state's density of states at the Fermi level from 0.60 to 0.81 per eV per atom. So large a change may come from a sharp peak, and is then unreliable."]}, "run_times": {"this_property": ["r²SCAN single point with electric field gradients, 2 runs (10 atoms, spin-polarised): 56 s (972 k-points) and 4.5 min (1,920 k-points) on 16 vCPUs.", "r²SCAN single point (10 atoms, 450 k-points, spin-polarised): 90 s on 16 vCPUs (Intel Xeon).", "Together these used 1.8 vCPU-hours."]}}